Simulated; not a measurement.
{"formula": "Er6CoTe2", "space_group": "Amm2", "property": "electric field gradients and quadrupole couplings", "method": {"name": "r²SCAN+rVV10", "program": "our DFT code", "known_error": "In our tests on 74 crystals, none a known magnet or with a U, 83 quadrupole couplings lay typically 10% from the measured ones, but small ones can be far off, and in four salts with nearly degenerate d orbitals Fe's Mössbauer splittings were mostly 1.6 to 3 times too large."}, "notes": ["The gradients are for atoms at rest. Vzz is the tensor's principal value of largest size. A coupling is the size of eQVzz/h, for the isotope's tabulated quadrupole moment Q (Stone, IAEA, INDC(NDS)-0833, 2021). A site's number counts its element's sites in the structure's order.", "Spin–orbit coupling is left out, which can move the gradients at and beside Te. In our tests it moved some heavy elements' by next to nothing, and Bi's in Bi₂Se₃ by over half.", "The gradients are those of the magnetic state, whose order, uneven filling of the orbitals or slight distortion can give a site a gradient or an asymmetry that the structure's symmetry forbids. Where it makes a site's atoms differ, the largest is given. An NQR line leaves out the hyperfine field of that order, which would split it.", "In our tests on five metals of lanthanides with 4f in the core, each relaxed in both codes, our DFT code's and VASP's gradients at atoms other than the lanthanide and Pt differed by up to a quarter, and small ones and their asymmetries by more.", "Any hyperfine field from the 4f moments of Er is left out.", "The remaining notes are on the crystal's structure and ground state.", "Er is calculated as trivalent, with its 4f electrons held in the core, so their moment and levels are left out. Its PAW file is pslibrary's, regenerated with an added f projector that was set by agreement with VASP.", "r²SCAN+rVV10 can give a metal moments that are too large, or that the real one lacks, and can choose the wrong order."], "caution": "Some of these results are doubtful; see the notes after them.", "values": {"sites": {"Er1": {"Vzz_1e21_V_per_m2": null}, "Er2": {"Vzz_1e21_V_per_m2": null}, "Er3": {"Vzz_1e21_V_per_m2": null}, "Er4": {"Vzz_1e21_V_per_m2": null}, "Co": {"Vzz_1e21_V_per_m2": 5.44, "asymmetry": 0.56, "Vzz_axis": "along a", "isotope": "59Co", "quadrupole_coupling_size_MHz": 55.3, "highest_NQR_line_MHz": 11.5}, "Te": {"Vzz_1e21_V_per_m2": -9.96, "asymmetry": 0.2}}}, "structure": {"cell": {"a": 3.888, "b": 14.305, "c": 8.11}, "sites": [["Er", "2a", 0, 0, 0], ["Er", "2b", 0.5, 0, 0.379], ["Er", "4d", 0, 0.1999, 0.4098], ["Er", "4e", 0.5, 0.1197, 0.7234], ["Co", "2a", 0, 0, 0.6365], ["Te", "4e", 0.5, 0.1653, 0.1089]], "relaxed_in": "r²SCAN+rVV10", "starting_structure": "a calculated one from the Materials Project"}, "ground_state": {"method": "r²SCAN+rVV10", "program": "our DFT code", "energy_above_hull_meV_per_atom": 6, "magnetic_order_without_4f_moments": "antiferromagnetic", "kind_of_order_is_decided_in_this_method": false}, "notes_on_the_results": {"notes": ["In 10²¹ V/m², Vzz comes out as −14.3 (asymmetry 0.37) at Er1, −13.0 (asymmetry 0.03) at Er2, +8.06 (asymmetry 0.74) at Er3 and −12.3 (asymmetry 0.42) at Er4. That isn't given as a value, since the 4f electrons are frozen as a round shell, which leaves out their own gradient.", "By Löwdin's projections, Co's d orbitals hold 7.90 electrons, and dxy + dx²−y² − (dxz + dyz)/2 − dz² is +0.03, with z along the axis of Vzz. These counts move charge from anions to cations, so they compare only between sites with like neighbours, and to about 0.03 electron. A positive imbalance makes Vzz more positive, but uneven p orbitals, which aren't counted, often outweigh it.", "At Te, a coarser mesh of k-points may change the gradient by up to a quarter, or by 0.04 × 10²¹ V/m² where it is small.", "The remaining notes are on the crystal's structure and ground state.", "The crystal's relaxation began in space group P-62m with 9 atoms in the primitive cell, and didn't keep that symmetry.", "The magnetic order is undecided, since the lowest states are too close to rank with confidence.", "A further run with spin–orbit coupling ended with markedly other moments than the ground state's, which may or may not be the coupling's doing."]}, "run_times": {"this_property": ["Our DFT code, r²SCAN+rVV10 single point with electric field gradients, 5 runs (18 atoms, spin-polarised): from 2.3 min (198 k-points) to 11 min (384 k-points) on 16 vCPUs (AMD EPYC), summing to 32 min.", "Our DFT code, r²SCAN+rVV10 single point (18 atoms, 234 k-points, spin-polarised): 3.1 min on 16 vCPUs (AMD EPYC).", "Together these used 9.4 vCPU-hours."]}}